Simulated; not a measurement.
{"formula": "TiMo2C2", "space_group": "C2/c", "property": "Bader charges", "method": {"name": "r²SCAN, with Bader's analysis of the density", "program": "our DFT code", "known_error": "In our tests on over 100 crystals, our DFT code's and VASP's mean charges of an element differed by 0.01 e in the median, and by about 0.3 e at most, in perchlorates, where our DFT code's match a calculation with all the electrons."}, "notes": ["Sites are numbered by element in the order of the structure's list, and are given only where an element's atoms differ by 0.05 e or more.", "A Bader charge is not an oxidation state: in a salt it's usually smaller, and in an alloy it also counts how the atoms share the space.", "Our own script averages the atoms' charges, and gives any maximum of the density on a bond between two like atoms of a non-metal or metalloid to those atoms.", "Electrons between the atoms, as in an electride, count as an atom's unless the density has a maximum there."], "structure": {"cell": {"a": 5.291, "b": 8.955, "c": 5.257, "beta": 110.03}, "sites": [["Ti", "4e", 0, 0.0796, 0.25], ["Mo", "4e", 0, 0.4257, 0.25], ["Mo", "4e", 0, 0.7495, 0.25], ["C", "8f", 0.2453, 0.0808, 0.9975]], "relaxed_in": "r²SCAN", "starting_structure": "a calculated one from the Alexandria database"}, "values": {"mean_charges_e": {"Ti": 1.56, "Mo": 0.89, "C": -1.67}, "charges_of_unlike_sites_e": {"Mo1": 0.96, "Mo2": 0.81}, "mean_basin_volumes_Å3": {"Ti": 9.0, "Mo": 14.5, "C": 10.2}}, "ground_state": {"method": "r²SCAN", "program": "our DFT code", "energy_above_hull_meV_per_atom": 105, "magnetic_order": "none"}, "notes_on_the_results": {"notes": ["The remaining notes are on the crystal's structure and ground state.", "The crystal lies 105 meV per atom above another structure of this formula, one from our own calculations in space group P-3m1."]}, "run_times": {"this_property": ["Our DFT code, r²SCAN single point with Bader charges (10 atoms, 768 k-points): 15 s on 16 vCPUs (AMD EPYC)."]}}